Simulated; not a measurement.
{"material": "amorphous SiO₂/largely crystalline HfO₂ with an oxide layer of 50% Ba and 50% Tl", "family": "dipole layers between amorphous silica and largely crystalline hafnia", "design": {"dopant": "Tl", "codopant": "Ba", "share": 50}, "added_cations_1e14_per_cm2": {"Ba": 3.63, "Tl": 3.63}, "method": "Learned potentials made this structure. NEP89 quenched the two films, and PET-MAD relaxed them, and then, with every mass set to 25 u, melted the middle of the stack at 5000 K, held it at 3200 K for 4.5 ps, cooled it to 1400 K in 9 ps and then to 100 K, and relaxed it. r²SCAN at 500 eV (PAW, Γ point, dipole correction) then relaxed it for up to 12 steps, towards 0.12 eV/Å. Atoms tagged 0 stayed where the potentials put them, and those tagged 2 moved as one body. The undoped stacks' and crystalline oxides' values were calculated beforehand in the DFT code, with the same PAW files. A threshold shift is the vacuum step of a blank, which is the same stack with a layer of HfO₂, less this stack's.", "check_against_measurements": "This method missed its check: for six elements, differences between mean shifts were 0.32 V off, where 0.25 was allowed and predicting no change gives 0.44. That supports a large change's direction, and not its size. The other quantities are unchecked. No measured shift was compared for Ba. No measured shift was compared for Tl.", "limits": "There is no silicon channel, gate metal or fixed charge, and the layer was put at the interface by hand. The potentials have no explicit long-range electrostatics. PET-MAD's energies favour large dipoles more than r²SCAN's do, so it probably exaggerates differences between layers. The slab's free faces can set its gap. The melt's height is fixed by an assumed volume for each oxide, which the added thickness mostly repeats.", "note": "This is one small glass. Its step scatters from glass to glass by 0.6 to 1.2 V, depending on the layer, so only the mean of many is a prediction. A state's shares are as the DFT code divides it among the atoms, and another division would give other shares.", "zero_of_the_shifts": "The blank only adds HfO₂ to HfO₂, which should shift nothing, yet its vacuum step lies 0.26 ± 0.05 V from that of the stack with no layer, for an unknown cause. So the zero of these shifts is unsure by about that much, and those from the blank were mostly more negative than the measured ones.", "threshold_shift_of_all_cells_V": {"mean": -1.198, "standard_error": 0.087, "cells": 123, "mean_from_the_stack_with_no_layer": -0.944}, "r2SCAN": {"vacuum_step_hafnia_less_silica_eV": -0.569, "slab_gap_eV": 3.217, "highest_filled_state_shares": {"O": 0.56, "Si": 0.0, "Hf": 0.03, "Ba": 0.01, "Tl": 0.39}, "lowest_empty_state_shares": {"O": 0.44, "Si": 0.06, "Hf": 0.04, "Ba": 0.18, "Tl": 0.28}, "threshold_shift_V": -1.289, "largest_force_left_eV_per_angstrom": 0.07, "dopants": {"Ba": {"effective_coordination_number": 4.44, "oxygen_bond_angstrom": 2.634, "share_of_its_oxygens_on_Si": 0.38, "share_of_its_oxygens_on_Hf": 0.62}, "Tl": {"effective_coordination_number": 2.74, "oxygen_bond_angstrom": 2.461, "share_of_its_oxygens_on_Si": 0.27, "share_of_its_oxygens_on_Hf": 0.73}}, "Si_O_Si_bridges": 46, "oxygens_on_one_Si": 4, "O_O_bonds": 0}, "structure_from_the_learned_potentials": {"cell_angstrom": [10.5, 10.5, 29.0], "elements": "O O Si O Si O O O O O Si Si O O O O O O O Si O O Si O O O O O Si O O O O Si O Si O Si O O Si O O O Si O O O Si O Si Si Si Si Si O O O O O O O O O Si Si Si Si O Si O Si Hf O O O Hf Hf O O O O O O Hf Hf O O O O O O O O O O O O O O O Hf Hf O O Hf Hf O O Hf Hf O O O Hf O O Hf Hf Hf O Hf O O O O O Hf O O Hf Hf O Hf O O O O Hf Hf O O Hf Hf O O Ba O Tl O O Tl Ba Ba O Tl Tl Ba", "tags": "00010011011110000011101100110101000001010110010010111111110011111000000011221221212122212111122122222211211112222122112211212112221121111212111211111111111111", "positions_angstrom": [[3.497, 2.172, 6.108], [4.709, 10.22, 8.435], [0.591, 2.062, 8.47], [7.443, 2.578, 9.083], [2.102, 1.363, 6.118], [1.678, 7.81, 5.01], [0.858, 2.192, 10.067], [4.26, 4.901, 12.543], [9.574, 1.588, 8.126], [8.657, 0.531, 10.383], [7.065, 4.045, 9.597], [8.668, 5.772, 11.403], [6.0, 4.166, 10.833], [1.025, 2.388, 5.452], [9.637, 4.157, 6.201], [4.038, 8.484, 5.662], [7.383, 0.137, 8.077], [5.687, 0.768, 6.268], [5.173, 7.9, 10.367], [3.366, 4.631, 11.215], [9.634, 6.709, 10.413], [10.448, 8.305, 8.743], [4.578, 1.015, 9.443], [8.421, 4.539, 10.361], [1.365, 6.654, 7.391], [8.922, 6.267, 7.821], [7.71, 8.019, 9.28], [2.384, 7.949, 9.677], [2.509, 8.99, 5.768], [9.463, 9.81, 12.717], [2.26, 10.498, 5.243], [3.448, 3.149, 10.492], [4.19, 7.248, 8.039], [8.236, 1.189, 8.945], [9.948, 6.637, 5.475], [6.011, 10.142, 7.409], [7.526, 5.428, 5.781], [3.896, 7.274, 9.6], [5.747, 3.474, 6.183], [3.269, 0.564, 10.321], [4.978, 2.168, 6.722], [7.239, 6.606, 11.442], [9.465, 5.682, 12.759], [4.911, 2.234, 8.365], [9.001, 5.64, 6.33], [4.544, 0.31, 12.669], [5.216, 6.1, 6.143], [1.629, 1.094, 7.666], [1.962, 2.728, 11.106], [0.963, 3.523, 7.83], [3.066, 0.284, 11.955], [9.158, 7.336, 8.99], [5.778, 1.249, 12.188], [5.793, 4.219, 12.496], [6.785, 7.926, 10.632], [3.56, 5.815, 10.178], [2.293, 9.518, 12.405], [2.179, 1.676, 12.333], [6.573, 4.87, 8.236], [2.074, 9.091, 7.321], [7.293, 0.902, 12.661], [5.75, 1.179, 10.56], [1.785, 4.299, 11.671], [5.447, 2.665, 12.871], [8.252, 10.346, 11.827], [6.244, 4.941, 6.628], [4.938, 7.596, 6.67], [1.471, 7.997, 8.316], [6.199, 8.6, 6.943], [1.042, 6.544, 5.792], [1.518, 5.007, 5.508], [0.704, 3.779, 6.227], [9.868, 8.85, 19.893], [7.736, 2.796, 19.447], [6.292, 6.528, 22.175], [9.792, 4.005, 21.985], [6.272, 4.086, 19.894], [8.042, 5.413, 22.467], [8.037, 9.292, 23.921], [8.028, 7.918, 19.914], [6.292, 4.004, 21.983], [8.085, 6.815, 16.307], [2.791, 6.528, 22.176], [2.862, 10.245, 18.263], [4.541, 5.414, 22.467], [1.04, 0.166, 22.453], [8.045, 6.853, 23.987], [6.287, 5.247, 18.276], [9.791, 1.285, 22.167], [4.741, 2.746, 19.786], [4.538, 7.927, 19.956], [8.055, 10.426, 20.327], [4.529, 5.249, 20.328], [4.539, 9.293, 23.925], [4.541, 6.852, 23.99], [1.01, 4.795, 20.092], [6.288, 9.256, 21.971], [4.54, 4.039, 23.936], [9.792, 6.531, 22.165], [4.539, 1.597, 23.981], [9.792, 9.259, 21.969], [6.292, 8.003, 23.557], [4.583, 6.579, 18.335], [4.493, 10.418, 20.354], [2.791, 9.254, 21.971], [7.981, 6.599, 18.283], [9.594, 3.889, 19.777], [2.42, 2.274, 18.782], [2.986, 5.031, 18.255], [1.04, 5.413, 22.466], [9.792, 8.001, 23.552], [1.042, 4.04, 23.938], [1.041, 1.597, 23.984], [0.855, 0.64, 16.304], [2.791, 8.002, 23.558], [2.79, 1.28, 22.165], [6.256, 7.858, 18.139], [4.335, 1.163, 18.576], [9.791, 2.747, 23.565], [6.291, 2.746, 23.563], [6.775, 4.825, 13.559], [1.044, 0.827, 18.229], [8.04, 4.039, 23.939], [8.032, 5.199, 20.352], [2.789, 4.004, 21.982], [1.063, 7.714, 20.106], [9.56, 5.048, 18.191], [4.539, 0.164, 22.451], [1.036, 6.852, 23.987], [6.291, 1.28, 22.169], [8.224, 1.055, 18.525], [2.941, 3.888, 19.849], [8.041, 1.597, 23.985], [2.747, 8.922, 19.848], [9.769, 10.155, 18.34], [4.634, 2.012, 16.838], [6.236, 0.216, 18.456], [1.04, 9.292, 23.923], [1.012, 6.274, 18.282], [8.041, 0.167, 22.452], [4.443, 6.428, 16.326], [2.682, 7.579, 18.185], [6.266, 9.131, 19.805], [2.791, 2.746, 23.561], [1.084, 5.954, 16.347], [9.907, 7.587, 18.179], [0.699, 7.793, 12.203], [8.159, 1.018, 16.579], [6.126, 7.228, 14.748], [1.058, 10.339, 20.246], [10.104, 2.194, 18.834], [2.589, 7.91, 15.723], [9.112, 4.876, 15.193], [9.337, 9.225, 15.998], [7.118, 9.202, 11.52], [0.096, 1.486, 14.228], [5.982, 0.415, 15.661], [3.479, 4.09, 15.866]]}, "structure_after_r2SCAN": {"cell_angstrom": [10.5, 10.5, 29.0], "elements": "O O Si O Si O O O O O Si Si O O O O O O O Si O O Si O O O O O Si O O O O Si O Si O Si O O Si O O O Si O O O Si O Si Si Si Si Si O O O O O O O O O Si Si Si Si O Si O Si Hf O O O Hf Hf O O O O O O Hf Hf O O O O O O O O O O O O O O O Hf Hf O O Hf Hf O O Hf Hf O O O Hf O O Hf Hf Hf O Hf O O O O O Hf O O Hf Hf O Hf O O O O Hf Hf O O Hf Hf O O Ba O Tl O O Tl Ba Ba O Tl Tl Ba", "tags": "00010011011110000011101100110101000001010110010010111111110011111000000011221221212122212111122122222211211112222122112211212112221121111212111211111111111111", "positions_angstrom": [[3.497, 2.172, 6.108], [4.709, 10.22, 8.435], [0.591, 2.062, 8.47], [7.432, 2.568, 9.035], [2.102, 1.363, 6.118], [1.678, 7.81, 5.01], [0.8, 2.183, 10.072], [4.201, 4.86, 12.472], [9.574, 1.588, 8.126], [8.635, 0.541, 10.387], [7.036, 4.016, 9.572], [8.595, 5.758, 11.386], [5.887, 4.09, 10.713], [1.025, 2.388, 5.452], [9.637, 4.157, 6.201], [4.038, 8.484, 5.662], [7.383, 0.137, 8.077], [5.687, 0.768, 6.268], [5.142, 7.936, 10.347], [3.282, 4.648, 11.159], [9.576, 6.668, 10.379], [10.448, 8.305, 8.743], [4.561, 1.016, 9.422], [8.36, 4.48, 10.4], [1.365, 6.654, 7.391], [8.922, 6.267, 7.821], [7.701, 8.05, 9.25], [2.378, 7.984, 9.669], [2.509, 8.99, 5.768], [9.38, 9.785, 12.708], [2.26, 10.498, 5.243], [3.338, 3.197, 10.392], [4.19, 7.248, 8.039], [8.236, 1.189, 8.945], [9.948, 6.637, 5.475], [6.011, 10.142, 7.409], [7.526, 5.428, 5.781], [3.875, 7.302, 9.593], [5.747, 3.474, 6.183], [3.223, 0.613, 10.262], [4.978, 2.168, 6.722], [7.167, 6.581, 11.346], [9.401, 5.737, 12.732], [4.911, 2.234, 8.365], [9.001, 5.64, 6.33], [4.48, 0.223, 12.578], [5.216, 6.1, 6.143], [1.629, 1.094, 7.666], [1.905, 2.746, 11.092], [0.963, 3.523, 7.83], [2.996, 0.294, 11.881], [9.143, 7.349, 8.979], [5.71, 1.189, 12.153], [5.699, 4.125, 12.36], [6.754, 7.931, 10.586], [3.507, 5.85, 10.159], [2.148, 9.556, 12.254], [2.196, 1.716, 12.312], [6.573, 4.87, 8.236], [2.074, 9.091, 7.321], [7.225, 0.886, 12.643], [5.737, 1.146, 10.529], [1.719, 4.312, 11.672], [5.299, 2.603, 12.785], [8.188, 10.342, 11.804], [6.244, 4.941, 6.628], [4.938, 7.596, 6.67], [1.471, 7.997, 8.316], [6.199, 8.6, 6.943], [1.042, 6.544, 5.792], [1.518, 5.007, 5.508], [0.704, 3.779, 6.227], [9.328, 8.5, 19.423], [7.193, 2.466, 18.911], [5.737, 6.17, 21.694], [9.237, 3.647, 21.505], [5.734, 3.727, 19.416], [7.487, 5.055, 21.987], [7.482, 8.934, 23.44], [7.481, 7.582, 19.451], [5.737, 3.646, 21.503], [7.578, 6.537, 15.89], [2.236, 6.169, 21.696], [2.31, 9.881, 17.786], [3.986, 5.056, 21.986], [0.485, -0.193, 21.972], [7.49, 6.495, 23.507], [5.755, 4.9, 17.808], [9.236, 0.926, 21.686], [4.2, 2.401, 19.282], [3.992, 7.571, 19.511], [7.516, 10.08, 19.846], [3.99, 4.896, 19.848], [3.984, 8.935, 23.444], [3.986, 6.494, 23.51], [0.462, 4.444, 19.61], [5.734, 8.898, 21.491], [3.984, 3.681, 23.456], [9.236, 6.172, 21.685], [3.984, 1.239, 23.501], [9.237, 8.901, 21.489], [5.737, 7.644, 23.077], [4.049, 6.208, 17.915], [3.93, 10.066, 19.873], [2.236, 8.896, 21.49], [7.435, 6.271, 17.835], [9.035, 3.534, 19.308], [1.877, 1.92, 18.317], [2.46, 4.665, 17.8], [0.485, 5.055, 21.985], [9.237, 7.643, 23.072], [0.487, 3.681, 23.457], [0.486, 1.238, 23.503], [0.353, 0.314, 15.865], [2.236, 7.644, 23.077], [2.235, 0.922, 21.685], [5.696, 7.516, 17.686], [3.779, 0.81, 18.097], [9.236, 2.388, 23.084], [5.736, 2.388, 23.083], [6.784, 4.716, 13.304], [0.506, 0.479, 17.799], [7.485, 3.681, 23.459], [7.479, 4.845, 19.878], [2.234, 3.645, 21.501], [0.534, 7.365, 19.66], [9.014, 4.697, 17.73], [3.984, -0.194, 21.971], [0.481, 6.494, 23.507], [5.736, 0.922, 21.688], [7.696, 0.699, 18.046], [2.407, 3.524, 19.382], [7.486, 1.239, 23.505], [2.215, 8.574, 19.385], [9.242, 9.795, 17.861], [4.083, 1.606, 16.348], [5.694, -0.126, 18.004], [0.485, 8.934, 23.443], [0.482, 5.91, 17.88], [7.486, -0.191, 21.971], [3.925, 6.052, 15.895], [2.15, 7.22, 17.733], [5.717, 8.785, 19.338], [2.236, 2.388, 23.081], [0.589, 5.56, 15.95], [9.388, 7.221, 17.748], [0.659, 7.728, 12.172], [7.633, 0.624, 16.114], [5.677, 6.976, 14.411], [0.511, 9.993, 19.774], [9.563, 1.842, 18.379], [2.137, 7.498, 15.346], [8.814, 4.54, 14.958], [8.897, 8.888, 15.488], [7.082, 9.189, 11.498], [-0.192, 1.361, 13.935], [5.443, -0.145, 15.37], [2.963, 3.707, 15.419]]}, "run_times": ["melt and quench of 2 cells with the learned potential PET-MAD, 64 runs (158 atoms): 1,939 to 5,186 s each on 4 vCPUs (AMD EPYC, Intel Xeon).", "r²SCAN relaxation, 123 runs (158 atoms): 122 to 1,612 s each on 16 vCPUs (AMD EPYC, Intel Xeon).", "HSE06 single point, 4 runs (158 atoms): 371 to 1,193 s each on 16 vCPUs (AMD EPYC, Intel Xeon)."]}